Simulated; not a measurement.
{"formula": "YScGa", "space_group": "P-62m", "property": "orbital make-up of the electronic states", "method": {"name": "r²SCAN, with Löwdin's projections of the states", "program": "our DFT code", "known_error": "In our tests on 61 crystals, our DFT code and VASP agreed within 0.05 eV on a centre and 1 point on a share nine times in ten, but another choice of orbitals often changes a share by 10 to 60% of itself, and typically moves a centre by 0.1 eV, or by 0.3 for an early metal's d and 0.7 for a metal's p."}, "notes": ["Our DFT code projects the states on free atoms' orbitals, made orthogonal by Löwdin's method, and our own script averages over energy, so counts and shares are approximate.", "A shell's centre is the mean energy of the middle 80% of its filled states, over all its element's atoms, and its marks are the means around their 10% and 90% points. Its count includes its share of the bonds, so a formally empty shell has one too.", "Energies are from the Fermi level, and states are counted down to −17 eV. A shell may have gaps between its marks, so its centre is a mean and needn't be a level. Weight in a distant band can pull a mark far out, and the centre too.", "Densities of states are of both spins, and are converged to about 5%, except beside narrow peaks and in dips. Those at the Fermi level are averaged over about 0.1 eV, so beside a steep edge they take in its tail.", "The rest of the states lies in shells that aren't named, such as most elements' outer s, or in no orbital, as between the atoms. Most metals' empty p shells aren't projected on, so their neighbours' counts and shares take in part of that weight.", "The d shells of Y and Sc are wide enough to take in part of the neighbours' states, so their weight in the filled states and at the Fermi level can be too high.", "The remaining notes are on the crystal's structure and ground state.", "r²SCAN can give a metal moments that are too large, or that the real one lacks, and can choose the wrong order."], "values": {"filled_shells": {"Y 4d": {"electrons_per_atom": 2.0, "centre_eV": -1.36, "lower_mark_eV": -4.8, "upper_mark_eV": -0.3}, "Sc 3d": {"electrons_per_atom": 1.7, "centre_eV": -1.07, "lower_mark_eV": -3.8, "upper_mark_eV": -0.2}, "Ga 4s": {"electrons_per_atom": 1.2, "centre_eV": -6.11, "lower_mark_eV": -6.9, "upper_mark_eV": -4.4}, "Ga 4p": {"electrons_per_atom": 2.8, "centre_eV": -1.42, "lower_mark_eV": -3.0, "upper_mark_eV": -0.4}}, "states_at_the_fermi_level_per_eV_per_atom": 0.53, "mean_states_per_eV_per_atom_in_ranges_from_the_fermi_level": {"−1.5 to 0 eV": 1.0, "−0.3 to 0 eV": 0.72, "0 to 0.3 eV": 0.55, "0 to 1.5 eV": 0.83}, "shares_at_the_fermi_level_percent": {"Sc 3d": 40, "Y 4d": 39, "Ga 4p": 15, "the rest": 5}, "states_at_the_fermi_level_per_eV_per_atom_of_its_element": {"Y 4d": 0.62, "Sc 3d": 0.64, "Ga 4s": 0.006, "Ga 4p": 0.25}}, "structure": {"cell": {"a": 7.718, "c": 4.173}, "sites": [["Y", "3f", 0.4062, 0, 0], ["Sc", "3g", 0.7478, 0, 0.5], ["Ga", "1a", 0, 0, 0], ["Ga", "2d", "1/3", "2/3", 0.5]], "relaxed_in": "r²SCAN", "starting_structure": "a calculated one from the Alexandria database"}, "ground_state": {"method": "r²SCAN", "program": "our DFT code", "energy_above_hull_meV_per_atom": 0, "magnetic_order": "ferromagnetic"}, "notes_on_the_results": {"notes": ["Within 1.5 eV of the Fermi level the density of states, per eV and atom and averaged over about 0.1 eV, is highest (1.39) at −0.80 eV. It stays above half of that from −1.38 to −0.12 eV. Within 1.5 eV of the Fermi level it is lowest (0.52) at +0.05 eV."]}, "run_times": {"this_property": ["Our DFT code, r²SCAN single point with density of states (9 atoms, 324 k-points, 1,600-point k-mesh for the density of states, spin-polarised): 49 s on 16 vCPUs (AMD EPYC)."]}}